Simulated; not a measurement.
{"formula": "La2AgAu4Zn3", "space_group": "P-4m2", "property": "Bader charges", "method": {"name": "r²SCAN, with Bader's analysis of the density", "program": "our DFT code", "known_error": "In our tests on over 100 crystals, our DFT code's and VASP's mean charges of an element differed by 0.01 e in the median, and by about 0.3 e at most, in perchlorates, where our DFT code's match a calculation with all the electrons."}, "notes": ["Sites are numbered by element in the order of the structure's list, and are given only where an element's atoms differ by 0.05 e or more.", "A Bader charge is not an oxidation state: in a salt it's usually smaller, and in an alloy it also counts how the atoms share the space.", "Our own script averages the atoms' charges, and gives any maximum of the density on a bond between two like atoms of a non-metal or metalloid to those atoms.", "Electrons between the atoms, as in an electride, count as an atom's unless the density has a maximum there.", "The values leave out spin–orbit coupling."], "structure": {"cell": {"a": 4.341, "c": 11.199}, "sites": [["La", "2g", 0, 0.5, 0.2541], ["Ag", "1a", 0, 0, 0], ["Au", "1c", 0.5, 0.5, 0.5], ["Au", "1d", 0, 0, 0.5], ["Au", "2g", 0, 0.5, 0.8518], ["Zn", "1b", 0.5, 0.5, 0], ["Zn", "2g", 0, 0.5, 0.6256]], "relaxed_in": "r²SCAN", "starting_structure": "a calculated one from the Alexandria database"}, "values": {"mean_charges_e": {"La": 1.68, "Ag": -0.17, "Au": -0.97, "Zn": 0.23}, "charges_of_unlike_sites_e": {"Au1": -0.84, "Au2": -0.84, "Au3": -1.11}, "mean_basin_volumes_Å3": {"La": 22.7, "Ag": 20.3, "Au": 25.1, "Zn": 15.0}}, "ground_state": {"method": "r²SCAN", "program": "our DFT code", "energy_above_hull_meV_per_atom": 45, "magnetic_order": "none"}, "run_times": {"this_property": ["Our DFT code, r²SCAN single point with Bader charges (10 atoms, 384 k-points): 38 s on 4 vCPUs (AMD EPYC)."]}}